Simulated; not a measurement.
{"formula": "AgBiCuF6", "space_group": "C2/c", "property": "dielectric response", "method": {"name": "r²SCAN finite displacements for the vibrations and the Born charges, by forces and Berry phases, and HSE06 perturbation theory for the electronic permittivity, at 0 K, in its magnetic order", "program": "dft", "known_error": "In our tests of this method on magnetic insulators in which HSE06 gave a value, most of them with a U, the electronic permittivity was typically 5% from the measured one (12 crystals, whose mean errors reached 10%), and the static one typically 7% (15, many measured at room temperature, whose mean errors reached 21%)."}, "notes": ["Perturbation theory here doesn't take r²SCAN with spin, so the electronic permittivity is HSE06's, on the same structure.", "The indices and the reflectance, at normal incidence, hold well below the gap and above the vibrations, and the polarisability is by Clausius and Mossotti's relation. A single permittivity is a mean over directions, and the single index and the reflectance follow from the mean electronic permittivity. The principal indices are listed lowest first, and the birefringence is their spread.", "Tensors have x along a and y in the plane of a and b, and a Born tensor is that of the atom at its site's listed position, with a row for each direction of the field. An element's sites are numbered in the structure's order.", "The listed frequencies are harmonic, at Γ and transverse, with each degenerate set given once, and a negative one is imaginary. Stability away from Γ wasn't calculated.", "The values leave out spin–orbit coupling.", "The remaining notes are on the crystal's structure and ground state.", "r²SCAN can choose the wrong magnetic order, or give one to a crystal that really has none."], "caution": "Some of these results are doubtful; see the notes after them.", "structure": {"cell": {"a": 5.867, "b": 10.082, "c": 9.24, "beta": 90.65}, "sites": [["Ag", "4a", 0, 0, 0], ["Bi", "4e", 0, 0.333, 0.25], ["Cu", "4e", 0, 0.6687, 0.25], ["F", "8f", 0.1366, 0.4955, 0.6344], ["F", "8f", 0.1603, 0.181, 0.6299], ["F", "8f", 0.234, 0.1703, 0.1347]], "relaxed_in": "r²SCAN", "starting_structure": "a calculated one from the Alexandria database"}, "values": {"static_permittivity": null, "electronic_permittivity": 2.69, "ionic_permittivity": null, "refractive_index": 1.64, "principal_refractive_indices": [1.569, 1.654, 1.693], "birefringence": 0.124, "reflectance_below_the_gap": 0.059, "electronic_polarisability_Å3_per_formula_unit": 11.7, "static_permittivity_tensor": null, "electronic_permittivity_tensor": [[2.86, 0, 0.06], [0, 2.74, 0], [0.06, 0, 2.47]], "born_charges_e": [{"site": "Ag", "mean": 1.4, "tensor": [[1.52, -0.22, 0.04], [0.16, 1.34, -0.09], [0.02, -0.21, 1.33]]}, {"site": "Bi", "mean": 4.04, "tensor": [[4.88, 0, -0.01], [0, 4.29, 0], [0.09, 0, 2.95]]}, {"site": "Cu", "mean": 2.12, "tensor": [[2.59, 0, 0.19], [0, 2.21, 0], [0.12, 0, 1.55]]}, {"site": "F1", "mean": -1.24, "tensor": [[-0.98, 0.4, 0.46], [0.28, -1.77, -0.32], [0.49, -0.41, -0.97]]}, {"site": "F2", "mean": -1.31, "tensor": [[-1.91, 0.23, -0.44], [0.19, -0.98, -0.22], [-0.49, -0.28, -1.04]]}, {"site": "F3", "mean": -1.23, "tensor": [[-1.6, 0.5, -0.13], [0.47, -1.17, -0.39], [-0.12, -0.35, -0.91]]}], "infrared_active_frequencies_cm-1": [-118, -67, 58, 64, 64, 71, 92, 95, 98, 118, 132, 141, 161, 162, 190, 197, 222, 235, 260, 288, 306, 310, 349, 349, 406, 442, 469], "permittivity_that_each_adds": null, "other_optical_frequencies_cm-1": [-138, -45, 41, 44, 69, 120, 133, 147, 152, 163, 191, 206, 207, 229, 235, 263, 275, 292, 308, 334, 373, 409, 435, 482], "highest_polar_longitudinal_frequency_cm-1": 528}, "ground_state": {"method": "r²SCAN", "program": "dft", "energy_above_hull_meV_per_atom": 105, "magnetic_order": "antiferromagnetic"}, "notes_on_the_results": {"notes": ["The static permittivity is too unsure to count as a result. A vibration at Γ is imaginary, at 138i cm⁻¹, so in r²SCAN the crystal would distort, unless zero-point motion or heat holds it. The ions' response holds only at a minimum. Moving the atoms along the vibration at 138i cm⁻¹ would lower the space group to P-1. From the electrons and the real vibrations alone, the static permittivity would be 8.67 along b, and from 5.14 to 7.98 in the plane of a and c, with a mean of 7.26. That leaves out a polar vibration that came out imaginary or at zero, so a real crystal's value may be far higher for a field along that vibration's dipole.", "The lowest optical vibration's kinetic energy is 98% F, and the highest one's 65% F and 34% Cu.", "By site, the lowest vibration's kinetic energy is 51% F2 and 43% F1.", "Where the gap without exact exchange is narrow or closed, as it is here, HSE06's electronic permittivity can be far off.", "The structure's symmetry forbids piezoelectricity.", "For comparison, the crystal was relaxed again and calculated wholly in PBEsol, with a U of 7 eV on Cu. Its volume there is 1.4% larger. Its gap on the k-mesh is then 1.15 eV. That gives a mean electronic permittivity of 3.35 and no firm static one, with the lowest vibration at 136i cm⁻¹. That relaxation, and any run in PBEsol with phonons or Berry phases, count in this record's times, but not in its values.", "The remaining notes are on the crystal's structure and ground state.", "The crystal's relaxation began in space group P-31c with 18 atoms in the primitive cell, and didn't keep that symmetry.", "Without a U, the gap in r²SCAN of a compound with moments on an open d shell can be several times too narrow."]}, "run_times": {"this_property": ["r²SCAN finite-difference Γ-point phonons with their ground state (18 atoms, 81 k-points, spin-polarised): 16 min on 16 vCPUs (Intel Xeon).", "r²SCAN single point with Berry-phase polarisation, 30 runs (18 atoms, 196 k-points, spin-polarised): 31 to 95 s each on 16 vCPUs, summing to 28 min.", "HSE06 single point (18 atoms, 30 k-points, spin-polarised): 88 s on 16 vCPUs (Intel Xeon).", "HSE06 DFPT permittivity and Born charges with their ground state (18 atoms, 30 k-points, further k-points of its own for the field's response, spin-polarised): 11 min on 32 vCPUs (Intel Xeon).", "PBEsol+U single point, 4 runs (18 atoms, spin-polarised): from 22 s (24 k-points, light settings) to 42 s (45 k-points) on 4 vCPUs (Intel Xeon), summing to 2.1 min.", "PBEsol+U search for the lowest filling of the orbitals, 2 runs (18 atoms, 12 k-points, spin-polarised, light settings): 25 to 64 s each on 4 vCPUs (Intel Xeon).", "PBEsol+U relaxation, 3 runs (18 atoms, spin-polarised): from 18 s (45 k-points, 8 steps) to 43 s (160 k-points, 2 steps) on 16 vCPUs, summing to 87 s.", "PBEsol+U single point with band energies, 3 runs (18 atoms, 160 k-points, spin-polarised): from 24 s (bands at 15 k-points) to 81 s (bands at 76 k-points) on 16 vCPUs (Intel Xeon), summing to 2.5 min.", "PBEsol+U DFPT Γ-point phonons, permittivity and Born charges with their ground state (18 atoms, 81 k-points, further k-points of its own for the field's response, spin-polarised): 8.7 min on 16 vCPUs (Intel Xeon).", "Together these used 21 vCPU-hours."]}}